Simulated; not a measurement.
{"formula": "SrCeCuSe2S", "space_group": "Cmcm", "property": "orbital make-up of the electronic states", "method": {"name": "r²SCAN+rVV10, with Löwdin's projections of the states", "program": "our DFT code", "known_error": "In our tests on 61 crystals, our DFT code and VASP agreed within 0.05 eV on a centre and 1 point on a share nine times in ten, but another choice of orbitals often changes a share by 10 to 60% of itself, and typically moves a centre by 0.1 eV, or by 0.3 for an early metal's d and 0.7 for a metal's p."}, "notes": ["Our DFT code projects the states on free atoms' orbitals, made orthogonal by Löwdin's method, and our own script averages over energy, so counts and shares are approximate.", "A shell's centre is the mean energy of the middle 80% of its filled states, over all its element's atoms, and its marks are the means around their 10% and 90% points. Its count includes its share of the bonds, so a formally empty shell has one too.", "Energies are from the valence-band top, and states are counted down to −12 eV, or −17 for Ce 5d, Se 4p and S 3p. A shell may have gaps between its marks, so its centre is a mean and needn't be a level. Weight in a distant band can pull a mark far out, and the centre too.", "The shares of the highest filled and the lowest empty state are means over any states that are degenerate with them. Those within 0.3 eV can differ, since a flatter band nearby can outweigh that state.", "The rest of the states lies in shells that aren't named, such as most elements' outer s, or in no orbital, as between the atoms. Most metals' empty p shells aren't projected on, so their neighbours' counts and shares take in part of that weight.", "The empty d shell of Sr is projected on for the shares, and not for the counts.", "The d shells of Sr and Ce are wide enough to take in part of the neighbours' states, so their weight in the filled states can be too high.", "These states are calculated without spin–orbit coupling, which would split Ce 4f and Se 4p.", "The remaining notes are on the crystal's structure and ground state.", "r²SCAN leaves the 4f electron of trivalent Ce at the Fermi level, which can make an insulator a metal. A partly filled 4f shell has several states in r²SCAN, and a calculation can end in one that is up to 0.1 eV per atom above the lowest.", "Beside the open 4f shell of trivalent Ce, Eu or Yb, the gap in r²SCAN+rVV10 usually opens at the 4f levels, and was 4 to 8 times too narrow in our tests on five oxides.", "r²SCAN+rVV10 can choose the wrong magnetic order, or give one to a crystal that really has none."], "caution": "The crystal's structure or ground state is in some doubt; see the notes after the results.", "values": {"filled_shells": {"Ce 5d": {"electrons_per_atom": 1.9, "centre_eV": null, "lower_mark_eV": null, "upper_mark_eV": -2.0}, "Ce 4f": {"electrons_per_atom": 1.3, "centre_eV": -0.28, "lower_mark_eV": -2.5, "upper_mark_eV": 0.0}, "Cu 3d": {"electrons_per_atom": 9.7, "centre_eV": -2.77, "lower_mark_eV": -4.2, "upper_mark_eV": -1.6}, "Se 4p": {"electrons_per_atom": 4.9, "centre_eV": -3.29, "lower_mark_eV": -4.7, "upper_mark_eV": -1.7}, "S 3p": {"electrons_per_atom": 4.9, "centre_eV": -4.16, "lower_mark_eV": -5.6, "upper_mark_eV": -1.9}}, "shares_within_0.3_eV_of_the_valence_band_top_percent": {"Ce 4f": 98, "Cu 3d": 1}, "shares_within_0.3_eV_of_the_conduction_band_bottom_percent": {"Ce 5d": 52, "Sr 4d": 23, "Ce 4f": 9, "Se 4p": 4, "Cu 3d": 4, "S 3p": 2, "the rest": 5}, "shares_of_the_highest_filled_state_percent": {"Ce 4f": 98, "Se 4p": 1, "Cu 3d": 1}, "shares_of_the_lowest_empty_state_percent": {"Ce 5d": 54, "Sr 4d": 27, "Cu 3d": 7, "Se 4p": 4, "S 3p": 3, "the rest": 5}}, "structure": {"cell": {"a": 4.118, "b": 13.273, "c": 10.702}, "sites": [["Sr", "4c", 0, 0.2624, 0.25], ["Ce", "4a", 0, 0, 0], ["Cu", "4c", 0, 0.5278, 0.25], ["Se", "8f", 0, 0.3534, 0.5749], ["S", "4c", 0, 0.9298, 0.25]], "relaxed_in": "r²SCAN+rVV10", "starting_structure": "a calculated one from the Open Quantum Materials Database"}, "ground_state": {"method": "r²SCAN+rVV10", "program": "our DFT code", "energy_above_hull_meV_per_atom": 3, "magnetic_order": "antiferromagnetic", "kind_of_order_is_decided_in_this_method": false}, "notes_on_the_results": {"notes": ["Part of Ce 5d lies far down, among the s bands, which pull its lower mark down to −12.4 eV, and can pull its centre too, which comes out at −4.52 eV, so neither is given as a value.", "The remaining notes are on the crystal's structure and ground state.", "The magnetic order is undecided, since the lowest states are too close to rank with confidence.", "The gap depends on the order: in r²SCAN+rVV10 and on the same k-points, another state, with a net moment of 1.0 μB per formula unit, has a gap that is 0.09 eV narrower."]}, "run_times": {"this_property": ["Our DFT code, r²SCAN+rVV10 single point with density of states, 2 runs (24 atoms, 60 k-points, 378-point k-mesh for the density of states, spin-polarised): 8.2 to 8.5 min each on 16 vCPUs (Intel Xeon).", "Of these, the runs added for the analysis of the shells (methods run: r²SCAN+rVV10) used 2.3 vCPU-hours.", "Of these, the runs added for the analysis of the band edges (methods run: r²SCAN+rVV10) used 2.2 vCPU-hours.", "A calculation may also rest on runs that weren't added for it."]}}